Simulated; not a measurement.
{"formula": "AgMnO2", "space_group": "Cmcm", "property": "effective masses", "method": {"name": "r²SCAN+U without spin–orbit coupling or phonons, as the bare bands' conductivity masses, averaged over each edge's carriers at 300 K", "program": "The DFT code and BoltzTraP2 26.3.1", "known_error": "We have no test on magnets, whose masses depend strongly on the functional and the U."}, "notes": ["A carrier's mass is the harmonic mean over directions.", "The distance to the next band is the least at one k-point, among the states within 0.1 eV of the edge.", "The moments are held in their order, which a real crystal may have lost at 300 K. Another order, even of nearly the same energy, can halve or double a heavy mass.", "The magnetic cell is 4 times as large as the crystal's primitive cell. That folds the bands, so the next band can be the same one, brought from another wavevector.", "These masses can depend strongly on the U, and with the same U two codes differed by a quarter in one of our tests. Real carriers in such a crystal may hop as small polarons, which are left out.", "The remaining notes are on the crystal's structure and ground state.", "In our tests on oxides, the gap in r²SCAN with a U missed measured ones by 0.5 eV on average, and was about as often too wide as too narrow.", "r²SCAN+U can choose the wrong magnetic order, or give one to a crystal that really has none.", "With a U, an order of the d orbitals can distort a crystal far more than it really does."], "caution": "Some of these results are doubtful; see the notes after them.", "structure": {"cell": {"a": 2.901, "b": 5.603, "c": 12.427}, "sites": [["Ag", "4c", 0, 0.3718, 0.25], ["Mn", "4a", 0, 0, 0], ["O", "8f", 0, 0.3632, 0.0823]], "relaxed_in": "r²SCAN+U (U = 1.7 eV on Mn)", "starting_structure": "a calculated one from the Materials Project"}, "values": {"electron_mass_mₑ": 0.95, "electron_masses_by_direction_mₑ": {"along c": 0.74, "along a": 0.79, "along b": 1.9}, "electron_density_of_states_mass_mₑ": 1.6, "effective_density_of_conduction_states_at_300_K_per_cm3": 5e+19, "distance_to_the_next_conduction_band_of_its_spin_eV": 0.0, "hole_mass_mₑ": 2.3, "hole_masses_by_direction_mₑ": {"along c": 1.9, "along b": 1.9, "along a": 3.7}, "hole_density_of_states_mass_mₑ": 2.8, "effective_density_of_valence_states_at_300_K_per_cm3": 1.2e+20, "distance_to_the_next_valence_band_of_its_spin_eV": 0.0}, "ground_state": {"method": "r²SCAN+U", "program": "dft", "energy_above_hull_meV_per_atom": 0, "magnetic_order": "antiferromagnetic"}, "notes_on_the_results": {"notes": ["The gap of these bands, 0.99 eV, is well under HSE06's, 2.17, but HSE06 can overstate the gaps of such compounds, so either may be the nearer.", "The remaining notes are on the crystal's structure and ground state.", "The crystal's relaxation began in space group P6_3/mmc with 8 atoms in the primitive cell, and didn't keep that symmetry.", "Against the structure on which the magnetic orders were first compared, the lowest one's relaxation strains the crystal by up to 5.6% and shifts atoms by up to 0.20 Å."]}, "run_times": {"this_property": ["r²SCAN+U single point with band energies, 9 runs (32 atoms, 256 k-points, spin-polarised): from 49 s (bands at 36 k-points) to 2.6 min (bands at 160 k-points) on 16 vCPUs (AMD EPYC), summing to 16 min.", "BoltzTraP2, band interpolation and Boltzmann transport (32 atoms, 16 bands, 551 irreducible k-points): 18 s on 4 vCPUs (AMD EPYC).", "Together these used 4.4 vCPU-hours."]}}